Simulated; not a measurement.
{"step": "CHCCHCCF2* → CCCHCCF2* + H*", "face": "θ-CuAl₂(001)", "about": "Part of a network of reactions for the thermal atomic layer deposition of CuAl2 on itself. The slab was cut from the crystal at rev-vdW-DF2's lattice (a = 6.044, c = 4.870 Å), and is 7.1 Å thick, with its lowest 55% of atoms held and Al outermost. In rev-vdW-DF2 it had the lowest surface energy of 29 endings of 9 low-index faces that aren't polar, each in its smallest cell, at chemical potentials midway between those of the film's equilibria with its two neighbouring solids. In rev-vdW-DF2's tests of this slab with Cl, CO and an adatom, a finer k-mesh than the energies' moved an energy of adsorption by up to 0.07 eV (5.8%), a wider cell (where the site was the same) by 0.02 eV (1.8%), and more held layers by 0.10 eV (8.0%), where the percentages are of those energies' mean size. The film is taken to be this form of the crystal, though it may grow in another, or be amorphous.", "method": "Plane-wave PAW DFT in our DFT code. rev-vdW-DF2 made the structures and vibrations, from starts that learned potentials proposed, and r²SCAN+rVV10, optB88-vdW and RPBE are single points on those structures. optB88-vdW is close kin to rev-vdW-DF2, so their agreement shows little, and RPBE has no dispersion, so it binds large fragments too weakly. A star marks what is adsorbed. Each fragment is alone in its cell on a clean face, where a film that grows is crowded and rough. Energies are electronic, with no zero-point energy unless they say so. The slab is Al64Cu24, with its lowest 48 atoms held, in a cell of 1.46 nm² by 25 Å, with a dipole correction. Its k-mesh is 3×3 for structures and 3×3 for energies, which are extrapolated from a Gaussian smearing of 0.2 eV. Each energy had a search for lower electronic states. rev-vdW-DF2's also tested for a magnet, and the other methods have spin only where it found one. Wavenumbers are with the slab held still, so by the reduced mass the stretch of a bond to one of its atoms is too low, by up to about half where that atom is much the lighter. Reactants and products are each at their lowest found, and apart, from runs that aren't among those timed here. Free molecules and solids were relaxed in rev-vdW-DF2 too, in cells and meshes of their own, and each method has one cutoff for them and the slab. Atoms count as bonded within 1.22 times the sum of their covalent radii plus 0.1 Å, and hollows of different stacking aren't told apart.", "search": "The learned potential PET-MAD began 18 scans and 40 guesses with the bonds half made, and refined the lowest, which it also tried at 24 other places. Another learned potential climbed from 32 copies of the lowest tops. DFT tried 2 of the lowest paths, and a lower one may exist. Moves between sites and conformers are taken to be faster than the step. One calculator jumped between all these structures, which is the likely cause of any warning on its trajectory's energy.", "known_errors": ["Against 15 barriers of small molecules on Ru, Rh, Ir and NiAl, derived from measurements (three are those of functionals that match molecular beams, one of them RPBE), the mean absolute error was 0.41 eV (46% of the mean size) in rev-vdW-DF2, 0.50 (55%) in r²SCAN+rVV10, 0.35 (39%) in optB88-vdW and 0.16 (18%) in RPBE. On average rev-vdW-DF2 put the 7 from the gas 0.56 eV (77%) too low, the 5 splittings on the surface 0.29 eV (31%) too low and the 3 recombinations 0.28 eV (22%) too high. In rev-vdW-DF2, 29 differences between them of over 0.2 eV (0.87 on average) were 58% off, and 86% had the right sign. So rev-vdW-DF2 missed our pass mark (0.2 eV and 25%, with differences under 50% off and 85% right in sign). RPBE met it. Trends between faces are barely tested. No measured case had a halogen, a precursor or a large ligand, or was on Mo or a silicide.", "A random 162 steps were searched again on PET-MAD alone, about three times as hard and from another seed. In rev-vdW-DF2 its top was over 0.1 eV lower (about 14% of a typical barrier) in 24, and that much higher in 11. Only 10 of the lower ones were converged saddles that lead to the products, and those were at most 0.5 eV lower.", "As a test of the program alone, VASP made r²SCAN+rVV10 single points on the same structures for 1099 steps of smaller fragments without spin. Its barriers differed from our DFT code's by a mean 0.004 eV (0.6% of their mean size), and by at most 0.03."], "outcome": "The top is a saddle that was converged on DFT's forces, with a negative curvature along its mode. DFT relaxations from its two sides gave the structures before and after it. Those could stop at 0.05 eV/Å, so either may be a shelf and no true minimum.", "top_above_the_reactants_eV": {"rev-vdW-DF2": 1.42, "r²SCAN+rVV10": 1.4, "optB88-vdW": 1.43, "RPBE": 1.84, "range": "0.44 eV, 29% of their mean size (0.03 eV without RPBE)"}, "top_above_the_free_molecule_eV": {"rev-vdW-DF2": -2.46, "r²SCAN+rVV10": -2.74, "optB88-vdW": -2.54, "RPBE": -1.09, "range": "1.65 eV, 75% of their mean size (0.28 eV without RPBE)", "signs": "agree"}, "reaction_energy_eV": {"rev-vdW-DF2": 0.49, "r²SCAN+rVV10": 0.47, "optB88-vdW": 0.46, "RPBE": 0.89, "range": "0.43 eV, 74% of their mean size (0.03 eV without RPBE)", "signs": "agree"}, "rates": {"about": "By transition-state theory, at kT/h over the highest in free energy of the top and the two sides, with no tunnelling, diffusion or count of equivalent paths. Where two fragments meet, a constant is per site, and is to be multiplied by both coverages. The adsorbate's atoms vibrate harmonically on a rigid slab, with imaginary modes and those under 50 cm⁻¹ raised to that, which understates the entropy of what is loosely bound.", "°C": [200, 300, 400], "forward": {"rev-vdW-DF2_zero_point_change_to_the_top_eV": -0.21, "rev-vdW-DF2_prefactor_over_the_top_at_300_°C_per_s": "4.4e+12", "log10_rate_constant_per_s": {"rev-vdW-DF2": [-0.3, 2.1, 3.7], "r²SCAN+rVV10": [-0.1, 2.2, 3.9], "optB88-vdW": [-0.4, 1.9, 3.6], "RPBE": [-4.8, -1.6, 0.6], "range": [4.7, 3.8, 3.3], "range_without_RPBE": [0.3, 0.3, 0.3]}}, "backward": {"rev-vdW-DF2_zero_point_change_to_the_top_eV": -0.05, "rev-vdW-DF2_prefactor_over_the_top_at_300_°C_per_s": "1.8e+13", "log10_rate_constant_per_s": {"rev-vdW-DF2": [3.9, 5.6, 6.8], "r²SCAN+rVV10": [3.9, 5.6, 6.8], "optB88-vdW": [3.4, 5.2, 6.4], "RPBE": [3.6, 5.4, 6.6], "range": [0.5, 0.4, 0.4], "range_without_RPBE": [0.5, 0.4, 0.4]}}, "from_the_gas": {"about": "Of an ideal gas that is trapped at every collision, and then either leaves or takes this step, on 15 sites a nm².", "collisions_per_site_and_s_at_10_Pa": [8100.0, 7300.0, 6800.0], "log10_chance_per_collision": {"rev-vdW-DF2": [0.0, 0.0, 0.0], "r²SCAN+rVV10": [0.0, 0.0, 0.0], "optB88-vdW": [0.0, 0.0, 0.0], "RPBE": [0.0, 0.0, 0.0], "range": [0.0, 0.0, 0.0], "range_without_RPBE": [0.0, 0.0, 0.0]}}}, "in_rev-vdW-DF2": {"apart": {"CHCCHCCF2*": "C to 2 Al (×2); C to 1 Al", "CCCHCCF2*": "C to 2 Al and 1 Cu (×2); C to 1 Al (×2); C to 2 Al", "H*": "H to 1 Al"}, "along_the_path": {"before": {"eV_against_the_top_on_the_structures_mesh": -1.24, "parting_C1–H2_Å": 1.12, "bonded": "C to 1 Al and 1 Cu; C to 2 Al and 1 Cu; C to 1 Al (×2); C to 2 Al"}, "top": {"eV_against_the_top_on_the_structures_mesh": 0.0, "parting_C1–H2_Å": 2.0, "bonded": "C to 2 Al and 1 Cu; H to 1 Al; C to 2 Al (×2); C to 1 Al (×2)"}, "after": {"eV_against_the_top_on_the_structures_mesh": -0.71, "parting_C1–H2_Å": 3.15, "bonded": "C to 2 Al and 1 Cu (×2); H to 1 Al; C to 1 Al (×2); C to 2 Al"}}, "at_the_top": {"bonds_to_the_slab_Å": {"C1–Al(s)": [1.95, 2.42], "C1–Cu(s)": [2.06], "H2–Al(s)": [1.65], "C3–Al(s)": [2.05, 2.53], "C4–Al(s)": [2.21], "C6–Al(s)": [2.0, 2.13], "C7–Al(s)": [2.08]}, "own_bonds_Å": {"C1–C3": 1.38, "C3–C4": 1.43, "C4–H5": 1.1, "C4–C6": 1.44, "C6–C7": 1.5, "C7–F8": 1.4, "C7–F9": 1.41}, "bader_charge_e": -4.17, "bader_charges_e": {"C1": -0.99, "H2": -0.55, "C3": -0.68, "C4": -0.22, "H5": 0.09, "C6": -1.02, "C7": 0.48, "F8": -0.64, "F9": -0.64}, "work_function_eV": {"clean": 4.06, "with_it": 4.61}, "d_band_centre_of_the_bonded_atoms_when_clean_eV": -3.8, "largest_move_of_a_slab_atom_Å": 0.44, "wavenumbers_cm-1": "628i 62 145 174 181 201 259 279 330 350 383 402 439 472 524 609 740 783 876 888 998 1040 1166 1291 1380 1575 2996", "structure_Å": "C1 0.00 0.00 0.92; H2 0.59 1.65 1.89; C3 -1.33 -0.24 1.20; C4 -2.37 0.51 1.83; H5 -2.08 1.23 2.61; C6 -3.75 0.42 1.44; C7 -4.76 1.38 1.98; F8 -4.19 2.29 2.88; F9 -5.74 0.70 2.74; Cu(s) -0.56 0.40 -1.02; Al(s) 0.57 2.29 0.37; Al(s) 1.67 -0.73 0.22; Al(s) -2.73 1.36 -0.18; Al(s) -1.58 -1.99 0.17; Al(s) -4.62 -0.77 0.09; Al(s) -5.59 2.31 0.32"}}, "notes": ["No barrier was sought between the gas and its adsorbed state."], "run_times": ["a search for a fragment's poses with the learned potential PET-MAD (97 atoms): 1,031 s on 16 vCPUs (AMD EPYC).", "a search for a step's saddles with the learned potential PET-MAD (97 atoms): 1,882 s on 16 vCPUs (AMD EPYC).", "rev-vdW-DF2 search for a saddle and its ends in our DFT code, with the learned potential PET-MAD choosing the steps (97 atoms): 1,337 s on 16 vCPUs (AMD EPYC).", "rev-vdW-DF2 relaxation of a slab in our DFT code (88 atoms): 45 s on 16 vCPUs (AMD EPYC).", "rev-vdW-DF2 single point on a slab in our DFT code, with a search for lower electronic states, 3 runs (88 to 97 atoms): 29 to 303 s each on 16 vCPUs (AMD EPYC).", "r²SCAN+rVV10 single point on a slab in our DFT code, with a search for lower electronic states, 2 runs (88 to 97 atoms): 112 to 152 s each on 16 vCPUs (AMD EPYC).", "optB88-vdW single point on a slab in our DFT code, with a search for lower electronic states, 2 runs (88 to 97 atoms): 32 to 78 s each on 16 vCPUs (AMD EPYC, Intel Xeon).", "RPBE single point on a slab in our DFT code, with a search for lower electronic states, 2 runs (88 to 97 atoms): 34 to 49 s each on 16 vCPUs (AMD EPYC).", "searches for saddles and their ends with a learned potential, and not DFT (97 atoms): 28 s on one shared H100.", "rev-vdW-DF2 force constants of an adsorbate by finite differences in our DFT code, 2 runs (97 atoms): 769 to 845 s each on 16 vCPUs (AMD EPYC)."]}